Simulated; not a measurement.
{"formula": "CaLaGa3S7", "space_group": "P2_1", "property": "second-order optical susceptibility", "method": {"name": "r²SCAN perturbation theory to third order, for the electrons at low frequency with the ions held", "program": "The DFT code, with our own scripts for the figures over directions", "known_error": "In our tests on 17 crystals with gaps over 1.5 eV in r²SCAN, a main entry was typically 15% from the one measured with infrared light and at worst 3 times it, in NaNO₂, and small entries were far rougher."}, "notes": ["The response has local fields but no excitons, and keeps r²SCAN's own gap, which is about 2.7 eV on its k-mesh, though a mesh can miss the band edges.", "d is half of χ⁽²⁾, in Voigt's notation with x along a, y along b and z normal to both. Symmetry, and Kleinman's at low frequency, gives the entries that aren't listed, and all change sign in the inverted crystal.", "A powder's d is Kurtz and Perry's root mean square over orientations, which ignores phase matching. The largest d is a size, without its sign.", "Miller's ratio is the powder's d over the cube of the mean linear susceptibility.", "The remaining notes are on the crystal's structure and ground state.", "The gap in r²SCAN is typically 20 to 30% too narrow, by our tests."], "structure": {"cell": {"a": 6.238, "b": 9.572, "c": 9.63, "beta": 88.98}, "sites": [["Ca", "2a", 0.0386, 0, 0.4218], ["La", "2a", -0.0022, 0.2984, 0.1021], ["Ga", "2a", 0.4534, 0.4969, 0.8986], ["Ga", "2a", 0.4632, 0.7924, 0.5996], ["Ga", "2a", 0.5077, 0.1473, 0.7578], ["S", "2a", 0.184, 0.292, 0.3908], ["S", "2a", 0.1927, 0.0032, 0.1079], ["S", "2a", 0.276, 0.9823, 0.683], ["S", "2a", 0.2497, 0.5739, 0.0856], ["S", "2a", 0.2729, 0.2959, 0.8565], ["S", "2a", 0.2773, 0.7439, 0.4042], ["S", "2a", 0.2954, 0.623, 0.7284]], "relaxed_in": "r²SCAN", "starting_structure": "a calculated one from the Materials Project"}, "values": {"powder_d_pm_per_V": 2.31, "largest_d_with_pump_and_harmonic_polarised_alike_pm_per_V": 3.21, "light_polarised_for_that_d": "at θ = 39° from z and φ = 127° from x", "d_pm_per_V": {"d22": -3.01, "d23": 2.31, "d14": -1.77, "d16": -0.39}, "refractive_indices_for_light_polarised": {"along b": 2.27, "at θ = 14° from z and φ = 0° from x": 2.271, "at θ = 76° from z and φ = 180° from x": 2.327}, "miller_ratio_pm_per_V": 0.03}, "ground_state": {"method": "r²SCAN", "program": "dft", "energy_above_hull_meV_per_atom": 13, "magnetic_order": "none"}, "run_times": {"this_property": ["r²SCAN DFPT Raman tensors and χ⁽²⁾ with their ground state (24 atoms, 36 k-points, further k-points of its own for the field's response): 12 min on 16 vCPUs (Intel Xeon)."]}}